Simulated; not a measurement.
{"formula": "Hg7InS6Cl5", "space_group": "P-1", "property": "relaxed structure and ground state", "method": {"name": "HSE06", "program": "VASP 6.6.1", "in_general": "The crystal is relaxed with density functional theory in VASP, a plane-wave PAW code, using HSE06, a hybrid functional with a quarter of exact exchange at short range, with spin. DFT starts from a learned potential's guess (PET-MAD or PET-OMat) where that lies near the starting structure, and from the starting structure too where the guess goes far. A few collinear magnetic orders are tried wherever a moment survives, and the relaxation keeps the starting symmetry unless such an order lowers it. All this is at 0 K, for perfectly ordered crystals, without zero-point energy, spin–orbit coupling, a Hubbard U or long-range dispersion forces. VASP gives the energies, forces and stresses, and our own optimiser moves the atoms and the cell, with the stress corrected for the finite cutoff."}, "structure": {"cell": {"a": 7.621, "b": 10.908, "c": 14.108, "alpha": 110.27, "beta": 106.94, "gamma": 91.23}, "sites": [["Hg", "1a", 0, 0, 0], ["Hg", "1h", 0.5, 0.5, 0.5], ["Hg", "2i", 0.0271, 0.3939, 0.6645], ["Hg", "2i", 0.2325, 0.3848, 0.9443], ["Hg", "2i", 0.2595, 0.1096, 0.5705], ["Hg", "2i", 0.3173, 0.7193, 0.9422], ["Hg", "2i", 0.3846, 0.9605, 0.2231], ["Hg", "2i", 0.3726, 0.4523, 0.2265], ["In", "2i", 0.1102, 0.8552, 0.6776], ["S", "2i", 0.0623, 0.5104, 0.8517], ["S", "2i", 0.1264, 0.2763, 0.5155], ["S", "2i", 0.1415, 0.8409, 0.0632], ["S", "2i", 0.3547, 0.6078, 0.3867], ["S", "2i", 0.3656, 0.2788, 0.0657], ["S", "2i", 0.3813, 0.9302, 0.6117], ["Cl", "2i", 0.0315, 0.9365, 0.3267], ["Cl", "2i", 0.1375, 0.2048, 0.2539], ["Cl", "2i", 0.2444, 0.6423, 0.6623], ["Cl", "2i", 0.3178, 0.9594, 0.8662], ["Cl", "2i", 0.5051, 0.3336, 0.8422]], "relaxed_in": "HSE06", "starting_structure": "a measured one from the Crystallography Open Database", "before_relaxation": {"space_group": "P-1", "cell": {"a": 7.374, "b": 10.452, "c": 13.752, "alpha": 109.41, "beta": 105.26, "gamma": 93.75}, "sites": [["Hg", "1a", 0, 0, 0], ["Hg", "1h", 0.5, 0.5, 0.5], ["Hg", "2i", 0.0148, 0.3855, 0.6596], ["Hg", "2i", 0.2109, 0.3607, 0.9411], ["Hg", "2i", 0.2867, 0.1203, 0.5649], ["Hg", "2i", 0.3077, 0.7033, 0.9374], ["Hg", "2i", 0.3717, 0.9579, 0.2282], ["Hg", "2i", 0.3756, 0.4559, 0.2281], ["In", "2i", 0.1152, 0.8596, 0.675], ["S", "2i", 0.0421, 0.4943, 0.851], ["S", "2i", 0.1317, 0.2855, 0.5098], ["S", "2i", 0.1322, 0.8337, 0.0635], ["S", "2i", 0.3645, 0.6214, 0.3912], ["S", "2i", 0.3704, 0.2683, 0.071], ["S", "2i", 0.3945, 0.9292, 0.6024], ["Cl", "2i", 0.0248, 0.9227, 0.3256], ["Cl", "2i", 0.1414, 0.2077, 0.2518], ["Cl", "2i", 0.2512, 0.6418, 0.6649], ["Cl", "2i", 0.3202, 0.9719, 0.8652], ["Cl", "2i", 0.4873, 0.3219, 0.8307]]}}, "values": {"volume_Å3_per_atom": 27.44, "density_g_per_cm3": 6.02, "formation_energy_eV_per_atom": -0.562, "magnetic_order": "none"}, "measured": ["Measured at an unlisted temperature: a = 7.374 Å, b = 10.452 Å, c = 13.752 Å, α = 109.41°, β = 105.26° and γ = 93.75° (Liu et al., Inorganic Chemistry, 2012; COD 4328966). The relaxed volume is 9.7% larger. In the measured cell, the relaxed fractional coordinates put every atom within 0.28 Å of its measured place."], "notes_on_the_results": {"notes": ["Relaxed Hg₇InS₆Cl₅: space group P-1, 38 atoms in the primitive cell, 27.44 Å³ per atom, 6.02 g/cm³", "Neighbours: Hg1 and Hg2 have 2 S at 2.34 to 2.36 Å (180° apart). Hg3 has 3 S (1 at 2.39, 1 at 2.43 and 1 at 2.78 Å, the nearest two 156° apart) and 1 Cl at 3.16 Å [HgS₃Cl, with angles of 84 to 156°; 1 more Cl at 3.67 Å]. Hg4 has 2 S at 2.37 and 2.39 Å (167° apart) and 1 Cl at 2.82 Å [HgS₂Cl, flat, with angles of 94, 98 and 167°]. Hg5 has 2 S at 2.35 and 2.36 Å (175° apart) and 2 Cl at 3.10 and 3.21 Å [HgS₂Cl₂, with angles of 80 to 175°; 1 more Cl at 3.65 Å]. Hg6 has 3 S (1 at 2.45, 1 at 2.51 and 1 at 2.64 Å) and 2 Cl at 3.16 and 3.20 Å [1 more Cl at 3.61 Å]. Hg7 has 2 S at 2.37 and 2.38 Å (176° apart) and 3 Cl (1 at 3.14, 1 at 3.22 and 1 at 3.28 Å) [1 more Cl at 3.46 Å]. Hg8 has 3 S (1 at 2.35, 1 at 2.38 and 1 at 3.26 Å, the nearest two 174° apart) and 2 Cl at 3.04 and 3.26 Å [1 more Cl at 3.40 Å]. In has 4 Cl (1 at 2.50, 2 at 2.52 and 1 at 2.55 Å) and 2 S at 2.66 and 2.72 Å [InCl₄S₂ octahedron, angles 86 to 96°]. S1 has 4 Hg (3 at 2.37 to 2.64 and 1 at 3.26 Å). S2 and S6 have 2 Hg at 2.35 to 2.39 Å (100 to 102° apart) and 1 In at 2.66 to 2.72 Å. S3 and S5 have 3 Hg at 2.36 to 2.51 Å. S4 has 3 Hg (1 at 2.34, 1 at 2.35 and 1 at 2.78 Å, the nearest two 98° apart). Cl1 and Cl4 have 1 In at 2.50 to 2.55 Å and 2 Hg at 3.10 to 3.21 Å. Cl2 has 1 In at 2.52 Å. Cl3 has 1 In at 2.52 Å and 1 Hg at 3.16 Å (In–Cl–Hg 122°). Cl5 has 4 Hg at 2.82 to 3.22 Å. The shortest Hg–Hg distance is 3.54 Å and Hg–In 3.88 Å.", "Formation energy: −0.562 eV per atom, from solid Hg (space group R-3m), tetragonal In (space group I4/mmm), orthorhombic S₈ (space group Fddd) and Cl₂ molecules.", "Magnetism: no moments.", "r²SCAN had relaxed the crystal to 26.19 Å³ per atom.", "Band gap (HSE06): no result, since the search for the band edges couldn't be completed."]}, "run_times": {"this_calculation": ["The learned potential PET-MAD, first guess at the structure, which DFT may not use (38 atoms): 15 s on 4 vCPUs (AMD EPYC).", "VASP, r²SCAN single point, 3 runs (38 atoms): from 3.6 min (2 k-points) to 22 min (24 k-points) on 16 vCPUs, summing to 48 min.", "The learned potential PET-OMat, finite-difference Hessian to precondition DFT's relaxation, 3 runs (38 atoms): 15 to 22 s each on 4 vCPUs, summing to 58 s.", "VASP, r²SCAN relaxation, 2 runs (38 atoms): 45 min (24 k-points, 3 steps) and 46 min (8 k-points, 6 steps) on 32 vCPUs.", "VASP, HSE06 relaxation (38 atoms, 2 k-points, 5 steps): 2.4 h on 32 vCPUs (Intel Xeon).", "VASP, r²SCAN single point with band energies (38 atoms, 12 k-points, bands at 80 k-points): 78 min on 32 vCPUs (Intel Xeon).", "Together these used 180 vCPU-hours."]}}